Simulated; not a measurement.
{"property": "capture of carriers at a defect's level", "host": "β-Ga₂O₃", "formula": "Ga2O3", "space_group": "C2/m", "defect": "In on a site of Ga next to Zn on a site of Ga", "symbol": "In_Ga–Zn_Ga", "level": "(0/-1)", "lies_on": "site 1 of Ga's 2 kinds (4 O at a mean 1.84 Å in the crystal) and site 2 of Ga's 2 kinds (6 O at a mean 2.00 Å in the crystal)", "series": ["Capture at the levels of In_Ga–Zn_Ga in β-Ga₂O₃", "Capture at the (0/-1) level of In_Ga in β-Ga₂O₃, alone and with a neighbouring defect", "Capture at the (0/-1) level of Zn_Ga in β-Ga₂O₃, alone and with a neighbouring defect"], "method": "Every value is calculated by DFT, and not measured, in our plane-wave PAW DFT code. Each is under its method's name: the screened hybrid HSE06; DD-r²SCAN, which is r²SCAN with a share of 1/ε∞ = 0.265 of unscreened exact exchange; the middle-range hybrid HISS; or plain r²SCAN, whose gap is too narrow. The cell has 170 sites, on r²SCAN's lattice, with one mean-value k-point and smooth cutoffs centred on 510 eV (HSE06 and HISS) and 540 eV (DD-r²SCAN and r²SCAN). Each charge's start came from a search of many sites, shapes and spins in r²SCAN and HSE06, on an earlier build. HSE06 relaxed those starts. To find two states that a downhill path joins, one charge's structure is then given the other charge and relaxed. Each method relaxed both states at those spins, and followed each along the line through the minima, with closed shells kept unpolarised. Lower electronic states were searched for at both minima's structures, and not at the other points. The points take a looser SCF tolerance than the default, which moved a test's energy by under 0.2 meV. Where the carrier leaves its orbital on the defect, the difference of the two curves is extended as a straight line. Levels have Kumagai and Oba's correction (Phys. Rev. B 89, 195205), and count from that method's own band edges. The ions beyond the cell are added, as a second vibration that a point charge displaces, to the relaxation energies, Huang–Rhys factors, light, barriers and cross-sections. Cross-sections follow Alkauskas, Yan and Van de Walle (Phys. Rev. B 90, 075202), on each method's anharmonic curves. All take HSE06's electron–phonon coupling with the bands within 26 meV of the edge, uncorrected for the cell's charge, and a point charge's Sommerfeld factor at HSE06's harmonic mean mass. That analysis is by our own code. There is no spin–orbit coupling, dispersion term, vibrational entropy or narrowing of the gap by vibrations.", "lab_check": {"result": "This kind missed most of the marks that were set before it was compared with measurements. Only its levels passed. The figures are HSE06's, mostly for Si, Ge and GaN, and no gate oxide or silicon nitride was checked.", "levels": "Passed in HSE06 and DD-r²SCAN, and missed in the other two. 55 of 57 were found, and missed by 0.13 eV on average (10% of the gap), and by up to 0.67. DD-r²SCAN's missed by 0.13, HISS's by 0.18 and r²SCAN's by 0.28. Differences within a host missed by 0.14 eV, which is 90% of their mean size, though those over 0.2 eV had the right sign in 93% of pairs. The only three in oxides (Ga₂O₃ and ZnO) were all about 0.4 eV too shallow (34 to 71% of their depth). HSE06's gaps of GaN and AlN are 8% too narrow, and the other hybrids' 5 to 16% too wide. Oxides' gaps may be further off.", "relaxation_energies": "Missed. 20 were too large by 0.17 eV on average (53% of the measured mean), as an offset and not a factor, and the other hybrids' were larger still. In GaN about 0.07 eV of that comes from how the measured ones are defined. Changes within a host were good to 28%, and those over 0.1 eV had the right sign in 96% of pairs. Ten phonon energies were 37% too low, largely as they leave out the ions beyond the cell.", "light": "Missed. All 16 energies were too low, by 0.45 eV on average (17%; DD-r²SCAN's missed by 12% and HISS's by 11%) and by up to 1.3 in ZnO, though changes over 0.2 eV within a host all had the right sign. Ten widths in GaN were within 11% on average, but their order was unreliable.", "cross_sections": "Missed badly. 30 of 44 got a value. The 16 that release under three times their relaxation energy were off by a median factor of 10, and by up to 10⁵. The other 14 were off by a median factor of about 6,000, and by up to 10¹⁰ or more, nearly all too low, as were all 7 at attractive centres.", "barriers": "Missed. The cross-sections' own had a value for only 11, which missed by 0.02 eV on average, or as much as their size. Of the 16 classical barriers on the curves, 8 were under 0.1 eV, and the rest were 0.12 to 2.3 eV. So a high barrier or a small cross-section here doesn't show that the real capture is slow."}, "known_error": "A random sample, of 69 levels of 25 defects, was repeated in HSE06 in a cell about twice as large, at one k-point. In gaps over 2 eV the levels moved by 0.3% of the gap on average, the relaxation energies by 1.5% of their mean and the barriers by 5% of theirs. In narrower gaps those were 1.3%, 7% and 27%, the last mostly in a few cases. Cross-sections typically moved under twofold, but at worst by over 10⁵ (in Ge). By the later, fuller set of those repeats, about one in nine distances between the minima, and one in seven Huang–Rhys factors, moved by 10% or more. Searching 26 crossings in all coordinates changed their barriers by about 20% of their mean, and lowered 5 by over 0.1 eV. In a small cell, VASP's HSE06 repeated 172 sums of the two relaxation energies to 0.3% of their mean in the wider gaps, and to 0.5% in the narrower. In one more it ended in another electronic state, and was 55% higher. A barrier that rests on an extended curve is rough. Searching 61 defects again, with three times the random moves, found a lower state at 7 of their 183 stable charges (4%).", "definitions": "Q is the mass-weighted distance along the straight line from the higher charge's minimum (x = 0) to the lower's (x = 1). A charge's relaxation energy is its energy at the other's structure above its own minimum. Its phonon energy is from the cell's curvature along Q about that minimum, and its Huang–Rhys factor counts the phonons in its relaxation. A barrier on the curves is the least classical energy at which the two states meet, with the carrier at its band's edge. Tunnelling or a crossing off the line can make a real activation energy far lower, and a repulsive centre's field adds to it. Marcus's is (released − λ)²/4λ, for the mean relaxation energy λ, where the two are within twofold. A capture is inverted if it releases more than the final charge's relaxation energy. Light's energies are vertical ones, between the level and that band's edge. They're given where they lie in the gap and both charges keep the carrier on the defect, and don't show that it glows. A width is at half height, for a Gaussian. It takes one vibration along the line for all those in the cell, and so is narrower than they would give wherever soft and stiff ones both take part. A cross-section is for direct capture by many phonons alone, into one final structure, and is the coefficient over √(3kT/m), with the density-of-states mass. It leaves out capture through excited or hydrogen-like states, other vibrations, Auger capture and light, so a real one can be far larger. The carrier is taken to be in its band, though many oxides trap holes by themselves. A host's atom between the sites, with an empty site beside it, has sometimes just swung aside by about 1 Å, with its bonds whole. A small v is a vacancy.", "notes_with_values_in_HSE06_unless_they_name_another_method": ["In this host HSE06 traps a hole with no defect, about 0.24 eV from its band's edge. So a defect binds one only by as much as its level is deeper than that.", "Some of these results are doubtful; see the notes after them."], "band_gap_eV": {"HSE06": 4.21, "DD-r²SCAN": 5.54, "HISS": 5.39, "r²SCAN": 3.02}, "level_above_valence_band_eV": {"HSE06": 0.97, "DD-r²SCAN": 1.78, "HISS": 1.61, "r²SCAN": 0.38}, "distance_between_the_minima_u½Å": {"HSE06": 2.71, "DD-r²SCAN": 2.91, "HISS": 3.0, "r²SCAN": 1.09}, "longest_move_of_an_atom_Å": {"HSE06": 0.19, "DD-r²SCAN": 0.22, "HISS": 0.22, "r²SCAN": 0.04}, "part_of_each_relaxation_energy_from_ions_beyond_the_cell_eV": 0.3, "states": [{"charge": 0, "net_spin_μB": 1, "structure_in_HSE06": "One In lies on a 6-fold site of Ga, with 6 O at 2.07 to 2.20 Å. One Zn lies on a 4-fold site of Ga, with 4 O at 1.88 to 2.02 Å. Those two atoms are 3.35 Å apart.", "relaxation_is_a_rough_one_from_an_extended_curve_in": "r²SCAN", "relaxation_energy_eV": {"HSE06": 0.86, "DD-r²SCAN": 1.21, "HISS": 1.32, "r²SCAN": 0.46}, "phonon_energy_meV": {"HSE06": 29, "DD-r²SCAN": 31, "HISS": 31, "r²SCAN": 36}, "Huang_Rhys_factor": {"HSE06": 23.0, "DD-r²SCAN": 34.0, "HISS": 37.0, "r²SCAN": 8.3}}, {"charge": -1, "net_spin_μB": 0, "structure_in_HSE06": "One In lies on a 6-fold site of Ga, with 6 O at 2.08 to 2.21 Å. One Zn lies on a 4-fold site of Ga, with 4 O at 1.91 to 1.97 Å. Those two atoms are 3.31 Å apart.", "relaxation_energy_eV": {"HSE06": 1.29, "DD-r²SCAN": 1.44, "HISS": 1.51, "r²SCAN": 0.54}, "phonon_energy_meV": {"HSE06": 36, "DD-r²SCAN": 36, "HISS": 36, "r²SCAN": 42}, "Huang_Rhys_factor": {"HSE06": 32.0, "DD-r²SCAN": 36.0, "HISS": 38.0, "r²SCAN": 9.5}}], "electron_capture": {"reaction": "In_Ga–Zn_Ga(0) + e⁻ → In_Ga–Zn_Ga(-1)", "centre": "neutral", "energy_released_eV": {"HSE06": 3.24, "DD-r²SCAN": 3.76, "HISS": 3.78, "r²SCAN": 2.64}, "Marcus's_barrier_eV": {"HSE06": 1.09, "DD-r²SCAN": 1.12, "HISS": 0.98, "r²SCAN": 2.29}, "emitted_light_eV": {"HSE06": 1.95, "DD-r²SCAN": 2.32, "HISS": 2.27, "r²SCAN": 2.1}, "its_width_at_0_K_eV": {"HSE06": 0.57, "DD-r²SCAN": 0.58, "HISS": 0.59, "r²SCAN": 0.44}, "absorbed_light_that_frees_the_carrier_eV": {"HSE06": 4.09, "DD-r²SCAN": 4.97, "HISS": 5.1}, "doubts_on_the_cross_section": "The coupling along the line is very weak, as it is where symmetry forbids it, so other vibrations, or a band just past the edge, may carry the capture.", "direct_multiphonon_cross_section_at_300_K_cm²": {"HSE06": "under 1e-24", "DD-r²SCAN": "under 1e-24", "HISS": "under 1e-24", "r²SCAN": "under 1e-24"}, "in_HSE06": {"coupling_eV_per_u½Å": 0.0024, "coupling_taken_at": "In_Ga–Zn_Ga(0)", "Sommerfeld_factor_at_300_K": 1.0}}, "hole_capture": {"reaction": "In_Ga–Zn_Ga(-1) + h⁺ → In_Ga–Zn_Ga(0)", "centre": "attractive", "energy_released_eV": {"HSE06": 0.97, "DD-r²SCAN": 1.78, "HISS": 1.61, "r²SCAN": 0.38}, "barrier_rests_on_an_extended_curve_in": "HSE06, DD-r²SCAN, HISS and r²SCAN", "barrier_on_the_curves_eV": {"HSE06": 0.0, "DD-r²SCAN": 0.07, "HISS": 0.02, "r²SCAN": 0.0}, "Marcus's_barrier_eV": {"HSE06": 0.0, "DD-r²SCAN": 0.04, "HISS": 0.01, "r²SCAN": 0.01}, "emitted_light_eV": {"HSE06": 0.11, "DD-r²SCAN": 0.57, "HISS": 0.29}, "absorbed_light_that_frees_the_carrier_eV": {"HSE06": 2.26, "DD-r²SCAN": 3.22, "HISS": 3.12, "r²SCAN": 0.92}, "doubts_on_the_cross_section": "A value over 1.1e-14 cm² passes what s-wave scattering allows at 300 K, so it only shows that the capture is very fast.", "direct_multiphonon_cross_section_at_300_K_cm²": {"HSE06": 2.4e-13, "DD-r²SCAN": 4.6e-14, "HISS": 1.5e-13, "r²SCAN": 4.4e-14}, "its_range_among_the_hybrids_in_decades": 0.7, "in_HSE06": {"coupling_eV_per_u½Å": 0.015, "coupling_taken_at": "In_Ga–Zn_Ga(0)", "Sommerfeld_factor_at_300_K": 28.0, "coefficient_at_300_K_cm³_per_s": 1.4e-06, "cross_section_cm²": {"150 K": 5.2e-13, "450 K": 1.4e-13}, "its_activation_energy_near_300_K_eV": -0.03}}, "agreement_between_methods": {"the_level_lies": {"in the gap's lower half": "HSE06, DD-r²SCAN, HISS and r²SCAN"}, "the_lower_barrier_on_the_curves_is": {"the hole's": "HSE06, DD-r²SCAN, HISS and r²SCAN"}, "the_electron's_capture_is": {"inverted": "HSE06, DD-r²SCAN, HISS and r²SCAN"}, "the_hole's_capture_is": {"inverted": "HSE06, DD-r²SCAN and HISS", "not inverted": "r²SCAN"}, "range_of_λ_among_the_hybrids_as_percent_of_its_mean": 27}, "atoms_in_HSE06": {"orbital_that_takes_the_carrier": "By Löwdin's projections at x = 0.5 and one k-point, which can make like atoms differ, it has 68% on O4 (mostly p), and 3% on the half of the atoms that is furthest from the defect.", "bonds_and_near_distances_that_change_most_Å_from_0_to_-1": ["Ga1–O4 2.050 → 1.886", "O4–Ga2 2.049 → 1.886", "O11–Ga2 1.988 → 2.108", "Ga1–O12 1.990 → 2.107", "O4–Zn1 2.023 → 1.925", "O10–Ga3 2.130 → 2.050"], "columns": "atom | place at x = 0, in Å from the defect's middle | move to x = 1, in Å | moments at x = 0 and 1, in μB | Bader charges likewise", "nearest_atoms": ["O1 | 2.63 -1.60 -0.12 | 0.00 0.01 0.04 | 0.02 0.00 | -1.32 -1.33", "O2 | 2.64 1.61 -0.12 | 0.00 -0.01 0.03 | 0.02 0.00 | -1.32 -1.33", "O3 | 0.27 0.00 1.08 | 0.02 0.00 -0.03 | 0.00 0.00 | -1.32 -1.33", "O4 | 1.18 0.00 -2.17 | -0.10 0.00 -0.07 | 0.81 0.00 | -0.79 -1.33", "O5 | -3.71 0.00 -0.16 | 0.01 0.00 0.01 | 0.00 0.00 | -1.34 -1.34", "O6 | -1.24 -1.65 -1.02 | -0.03 -0.03 0.00 | 0.01 0.00 | -1.33 -1.33", "O7 | -1.25 1.65 -1.02 | -0.03 0.02 0.00 | 0.01 0.00 | -1.33 -1.33", "O8 | -1.83 -1.64 1.67 | 0.00 0.00 -0.01 | 0.00 0.00 | -1.34 -1.35", "O9 | -1.82 1.64 1.67 | 0.00 0.00 -0.01 | 0.00 0.00 | -1.34 -1.35", "Ga1 | 1.49 -1.60 -3.42 | -0.04 0.09 0.11 | 0.01 0.00 | 2.05 2.04", "Ga2 | 1.49 1.60 -3.42 | -0.04 -0.09 0.10 | 0.01 0.00 | 2.05 2.04", "O10 | -0.41 -1.50 -4.01 | -0.03 -0.04 -0.05 | 0.01 0.00 | -1.34 -1.35", "O11 | 1.62 3.05 -4.77 | 0.00 0.00 0.03 | 0.00 0.00 | -1.35 -1.35", "O12 | 1.62 -3.05 -4.77 | -0.01 0.01 0.03 | 0.00 0.00 | -1.35 -1.35", "Ga3 | -0.26 -3.06 -5.46 | 0.01 0.02 0.01 | 0.00 0.00 | 2.05 2.05"]}, "curves_in_HSE06": {"columns": "x | Q in u½Å | the cell's energy in eV above its own minimum, of In_Ga–Zn_Ga(0) | of In_Ga–Zn_Ga(-1). Brackets mark a point that the curve leaves out, as one charge's electrons are changing their state there or before it, and a dash one that wasn't obtained.", "points": ["-1.84 | -4.99 | 2.605 | 6.748", "-1.35 | -3.67 | 1.401 | 4.824", "-0.89 | -2.40 | 0.601 | 3.232", "-0.44 | -1.19 | 0.146 | 1.960", "0.00 | 0.00 | 0.000 | 0.989", "0.25 | 0.68 | 0.046 | 0.571", "0.50 | 1.35 | 0.178 | 0.261", "0.75 | 2.03 | 0.374 | 0.067", "1.00 | 2.71 | (0.562) | 0.000", "1.36 | 3.69 | (0.832) | 0.152", "1.72 | 4.64 | (1.343) | 0.616", "2.06 | 5.58 | – | 1.416", "2.42 | 6.54 | – | 2.618"]}, "host_crystal": {"primitive_cell_Å": ["0.0000 3.0398 0.0000", "-1.3888 0.0000 5.6410", "6.1283 -1.5199 0.0022"], "supercell_matrix": [[-2, -2, -1], [-4, 1, 0], [1, -1, -2]], "nearest_image_Å": 12.6, "means_over_directions_in_r²SCAN": {"optical_permittivity": 3.78, "static_permittivity": 11.0, "mean_longitudinal_optical_phonon_meV": 80}, "masses_of_one_band_and_valley_in_HSE06": {"electron": {"density_of_states": 0.27, "harmonic_mean": 0.27}, "hole": {"density_of_states": 3.7, "harmonic_mean": 3.6}}}, "notes_on_the_results": {"notes_with_values_in_HSE06_unless_they_name_another_method": ["This In_Ga–Zn_Ga(-1) lies 0.03 eV above the lowest that was found at that charge, which lies on site 2 of Ga's 2 kinds (6 O at a mean 2.00 Å in the crystal) and site 2 of Ga's 2 kinds (6 O at a mean 2.00 Å in the crystal). The level between the two charges' lowest states, which needs a change of site, is at 0.94 eV from the valence band's edge.", "In HSE06 and DD-r²SCAN the carrier changes its orbital on the defect between the minima. The curves keep to one orbital, so barriers beyond that change are less sure."]}, "run_times": ["HSE06 relaxation and search for lower electronic states in our DFT code, 3 runs (170 atoms): 20 to 45 s each on one H100.", "HSE06 in our DFT code: both charges' relaxations, the points of both curves, and the searches for lower electronic states (170 atoms): 249 s on one H100.", "HSE06 relaxation of the perfect supercell, and band edges in the primitive cell, in our DFT code (170 atoms): 19 s on one H200.", "HSE06 electron–phonon couplings with the band edges in our DFT code (170 atoms): 173 s on one H100.", "DD-r²SCAN in our DFT code: both charges' relaxations, the points of both curves, and the searches for lower electronic states (170 atoms): 338 s on one H100.", "DD-r²SCAN relaxation of the perfect supercell, and band edges in the primitive cell, in our DFT code (170 atoms): 17 s on one H200.", "HISS in our DFT code: both charges' relaxations, the points of both curves, and the searches for lower electronic states (170 atoms): 289 s on one H100.", "HISS relaxation of the perfect supercell, and band edges in the primitive cell, in our DFT code (170 atoms): 51 s on one H200.", "r²SCAN in our DFT code: both charges' relaxations, the points of both curves, and the searches for lower electronic states (170 atoms): 1,198 s on 32 vCPUs (AMD EPYC 9755).", "r²SCAN relaxation of the perfect supercell, and band edges in the primitive cell, in our DFT code (170 atoms): 20 s on 32 vCPUs (AMD EPYC)."]}